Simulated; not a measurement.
{"formula": "MgHf2CoIr2Al2", "space_group": "P-4m2", "property": "Bader charges", "method": {"name": "r²SCAN, with Bader's analysis of the density", "program": "our DFT code", "known_error": "In our tests on over 100 crystals, our DFT code's and VASP's mean charges of an element differed by 0.01 e in the median, and by about 0.3 e at most, in perchlorates, where our DFT code's match a calculation with all the electrons."}, "notes": ["Sites are numbered by element in the order of the structure's list, and are given only where an element's atoms differ by 0.05 e or more.", "A Bader charge is not an oxidation state: in a salt it's usually smaller, and in an alloy it also counts how the atoms share the space.", "Our own script averages the atoms' charges, and gives any maximum of the density on a bond between two like atoms of a non-metal or metalloid to those atoms.", "Electrons between the atoms, as in an electride, count as an atom's unless the density has a maximum there.", "The values leave out spin–orbit coupling.", "The remaining notes are on the crystal's structure and ground state.", "r²SCAN puts the magnetic metals Cr, Fe and Co too low in energy beside many of their compounds, so one that has been made can seem unstable, most of all where that element is among its competing phases.", "r²SCAN can give a metal moments that are too large, or that the real one lacks, and can choose the wrong order."], "structure": {"cell": {"a": 4.441, "c": 6.351}, "sites": [["Mg", "1a", 0, 0, 0], ["Hf", "2g", 0, 0.5, 0.2607], ["Co", "1c", 0.5, 0.5, 0.5], ["Ir", "1b", 0.5, 0.5, 0], ["Ir", "1d", 0, 0, 0.5], ["Al", "2g", 0, 0.5, 0.7402]], "relaxed_in": "r²SCAN", "starting_structure": "a calculated one from the Open Quantum Materials Database"}, "values": {"mean_charges_e": {"Mg": 1.55, "Hf": 1.51, "Co": -0.52, "Ir": -3.5, "Al": 1.47}, "charges_of_unlike_sites_e": {"Ir1": -3.58, "Ir2": -3.41}, "mean_basin_volumes_Å3": {"Mg": 5.3, "Hf": 13.3, "Co": 14.7, "Ir": 30.8, "Al": 8.5}}, "ground_state": {"method": "r²SCAN", "program": "our DFT code", "energy_above_hull_meV_per_atom": 59, "magnetic_order": "antiferromagnetic"}, "run_times": {"this_property": ["Our DFT code, r²SCAN single point with Bader charges (16 atoms, 360 k-points, spin-polarised): 60 s on 16 vCPUs (Intel Xeon)."]}}